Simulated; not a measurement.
{"what": "Decomposition of NHNH in the gas", "formula": "H2N2", "about": "The first step by which one uncharged molecule falls into two, in the gas, which competes with atomic layer deposition. Routes of several steps, chains of radicals, reactions between molecules and those on surfaces weren't searched, and any of them can be far faster. The molecule is a precursor, a co-reactant or a possible by-product of a cycle that deposits a conductor, and may never have been made. Formulas show which atoms are joined, and no multiple bonds.", "method": {"program": "The DFT code, in Gaussian basis sets, with all electrons and scalar relativity (X2C), but for the values that are marked as in plane waves.", "search": "The learned potential OrbMol-v2 searched each species' shapes, conformers and spins. It also ranked the breaking of every bond outside a ring, and the usual eliminations, in which an atom or group moves through a ring of up to six to another that then leaves. It sought the saddles of up to six with low products. DFT followed the loss of each ligand from a metal, and what the potential found likeliest of the rest. Retro-ene steps, those that break two bonds of a ring, and most within one alkyl group weren't searched.", "structures": "The lowest few forms of each low spin, and the saddles, were relaxed in PBE0-D3(BJ), which also gave the harmonic vibrations. That used x2c-TZVPPall on C and H, and the energies' basis on other atoms.", "energies": "Single points on those structures, each with a search for lower electronic states, in x2c-TZVPPall (quadruple zeta from K on) with added diffuse functions, and with no counterpoise correction. Open shells are unrestricted, and so is a singlet where that lowers it. Each species has the spin that is lowest in ωB97M-V, which is the main method, and a saddle has the molecule's. ωB97M(2) is a double hybrid, which can fail badly for a partly filled d shell.", "CCSD(T)": "On restricted Hartree–Fock orbitals, in x2c-TZVPPall, plus MP2's change on going to x2c-QZVPPall with added diffuse functions. Hf to Hg instead have cc-pwCVTZ-PP and cc-pwCVQZ-PP, with core potentials. The valence is correlated, with any shells just under it. It isn't extrapolated to a complete basis.", "plane_waves": "Four functionals that are used on metals' surfaces are shown for comparison, and enter no rate. They are PAW single points on the same structures and spins, with 10 Å or more between periodic images, and cutoffs centred on 510 or 570 eV. RPBE has no dispersion, and optB88-vdW is close kin to rev-vdW-DF2, so their agreement shows little.", "thermal_terms": "An ideal gas of rigid rotors with unscaled harmonic vibrations, in one conformer. The entropy of modes under about 100 cm⁻¹ is damped by Grimme's formula. All the methods share these terms, and the spin–orbit shift.", "charges_and_bond_orders": "Intrinsic charges come from the DFT code's own form of intrinsic atomic orbitals, and bond orders are Wiberg–Mayer indices in similar orbitals.", "rates": "A channel with a saddle has transition-state theory's rate, with no tunnelling. One without is a rough ceiling, as no path was calculated: the equilibrium constant, times the rate at which its products would rejoin at every collision of hard spheres 5 Å across. That ceiling and kT/h cap every channel. A barrier to rejoining, a change of spin or the need to line up can make the real rate lower by powers of ten. Each is then slowed to 100 Pa of N2 by Lindemann and Hinshelwood's formula, with strong collisions and harmonic states. They're forward rates alone, and an error of 10 kJ/mol changes one 8-fold at 300 °C. The shared entropies' error can be tenfold too, and isn't in the spread."}, "check_against_measurements": "On 36 measured main-group bond enthalpies (nearly all to H, halogens or alkyls, and none of them to Ga or In), ωB97M-V is off by a mean of 10 kJ/mol (3.1%), and passes the marks that were set beforehand. Those had too few cases like this molecule's fastest channel to check it. Against 5 measured rates of silanes' and aluminium alkyls' eliminations at high pressure, the rates were off by a mean factor of 18.1 in ωB97M-V, 19.8 in PBE0-D3(BJ) and 86.0 in r²SCAN-D4. As free-energy barriers, in ωB97M-V, 8 differences between them of over 0.2 eV (0.68 on average) were 29% off, and 100% had the right sign. So ωB97M-V missed our pass mark (tenfold, with differences under 50% off and 85% right in sign). No transition metal's rate was checked, nor the slowing at low pressure.", "searched": {"starts_of_the_molecule": 24, "channels_ranked_by_the_learned_potential": 3, "saddles_sought": 1, "saddles_that_it_found": 1}, "doubts": ["Some of these results are doubtful; see the notes after them."], "channels": [{"reaction": "NHNH → NHN + H", "how": "a covalent bond breaks", "products_less_the_molecule": {"enthalpy_at_298_K_kJ_per_mol": {"ωB97M-V": 263.2, "PBE0-D3(BJ)": 249.9, "r²SCAN-D4": 243.1, "ωB97M(2)": 261.6, "CCSD(T)": 266.2}, "agreement": "They agree on its sign, and span 23 kJ/mol, or 9% of ωB97M-V's.", "the_same_in_plane_waves": {"rev-vdW-DF2": 259.5, "r²SCAN+rVV10": 243.4, "optB88-vdW": 255.4, "RPBE": 239.2}, "PBE0-D3(BJ)_entropy_at_298_K_and_1_bar_J_per_mol_K": 121}, "ceiling_on_the_forward_rate_at_300_°C": {"log10_per_s_in_100_Pa_of_N2": {"ωB97M-V": -13.5, "PBE0-D3(BJ)": -12.3, "r²SCAN-D4": -11.8, "ωB97M(2)": -13.4, "CCSD(T)": -13.7}, "in_ωB97M-V": {"at_high_pressure": {"log10_per_s": -7.0, "Arrhenius_energy_kJ_per_mol": 266, "log10_of_the_prefactor_per_s": 17.3}, "log10_of_the_share_of_10_Pa_of_this_reactant_that_this_step_alone_would_split_at_equilibrium": -6.7}}}, {"reaction": "NHNH → H2 + N2", "how": "an elimination", "products_less_the_molecule": {"enthalpy_at_298_K_kJ_per_mol": {"ωB97M-V": -189.1, "PBE0-D3(BJ)": -167.3, "r²SCAN-D4": -181.7, "ωB97M(2)": -203.5, "CCSD(T)": -200.3}, "agreement": "They agree on its sign, and span 36 kJ/mol, or 19% of ωB97M-V's.", "the_same_in_plane_waves": {"rev-vdW-DF2": -177.8, "r²SCAN+rVV10": -180.3, "optB88-vdW": -184.2, "RPBE": -185.6}, "PBE0-D3(BJ)_entropy_at_298_K_and_1_bar_J_per_mol_K": 104}, "saddle": "The learned potential found a saddle, but neither PBE0-D3(BJ) nor ωB97M-V gave one from it that joins these. It has no rate."}], "these_channels_together": {"conditions": "10 Pa of the vapour in 100 Pa of N2. In ωB97M-V at 300 °C the fastest is NHNH → NHN + H, which has only a ceiling. It's for single molecules, with no oligomer counted.", "fastest_of_them_at_300_°C": "the same in every method", "log10_of_the_ceiling_on_the_forward_rate_per_s": {"100 °C": {"ωB97M-V": -26.1, "PBE0-D3(BJ)": -24.3, "r²SCAN-D4": -23.4, "ωB97M(2)": -25.9, "CCSD(T)": -26.5}, "200 °C": {"ωB97M-V": -18.5, "PBE0-D3(BJ)": -17.1, "r²SCAN-D4": -16.4, "ωB97M(2)": -18.3, "CCSD(T)": -18.8}, "300 °C": {"ωB97M-V": -13.5, "PBE0-D3(BJ)": -12.3, "r²SCAN-D4": -11.8, "ωB97M(2)": -13.4, "CCSD(T)": -13.7}, "400 °C": {"ωB97M-V": -10.0, "PBE0-D3(BJ)": -9.0, "r²SCAN-D4": -8.6, "ωB97M(2)": -9.9, "CCSD(T)": -10.2}}, "spread_across_methods_in_powers_of_ten": {"100 °C": 3.1, "200 °C": 2.4, "300 °C": 1.9, "400 °C": 1.6}, "°C_at_which_the_ceiling_on_the_forward_rate_reaches_0.01_per_s": {"ωB97M-V": "over 800", "PBE0-D3(BJ)": "over 800", "r²SCAN-D4": 780, "ωB97M(2)": "over 800", "CCSD(T)": "over 800"}, "°C_at_which_NHNH → NHN + H_alone_would_split_1%_of_10_Pa_of_its_reactant_at_equilibrium": {"ωB97M-V": 660, "PBE0-D3(BJ)": 615, "r²SCAN-D4": 590, "ωB97M(2)": 655, "CCSD(T)": 670}}, "species": [{"species": "NHNH", "spin_in_ωB97M-V": "singlet", "in_PBE0-D3(BJ)": {"bond_lengths_Å": {"N–H": [1.03], "N–N": [1.23]}, "dipole_moment_D": 0.0, "highest_filled_level_eV": -7.08, "orbital_gap_eV": 5.53, "zero_point_energy_kJ_per_mol": 75.3, "entropy_at_298_K_J_per_mol_K": 218, "atoms_Å": "N 0.000 0.000 0.000; H -0.015 0.690 0.767; N -0.950 0.260 -0.736; H -0.935 -0.430 -1.502"}}, {"species": "H", "spin_in_ωB97M-V": "doublet"}, {"species": "NHN", "spin_in_ωB97M-V": "doublet", "in_PBE0-D3(BJ)": {"bond_lengths_Å": {"N–N": [1.17], "N–H": [1.05]}, "atoms_Å": "N 0.000 0.000 0.000; N 0.298 -0.768 -0.824; H 0.033 -1.776 -0.666"}}, {"species": "H2", "spin_in_ωB97M-V": "singlet", "in_PBE0-D3(BJ)": {"bond_lengths_Å": {"H–H": [0.74]}, "atoms_Å": "H 0.000 0.000 0.000; H -0.017 0.678 -0.309"}}, {"species": "N2", "spin_in_ωB97M-V": "singlet", "in_PBE0-D3(BJ)": {"bond_lengths_Å": {"N–N": [1.09]}, "atoms_Å": "N 0.000 0.000 0.000; N -1.085 0.005 -0.102"}}], "relaxed_again_in_plane_waves": {"method": "From the same search, relaxed in rev-vdW-DF2 with the spin held, and with vibrations by finite differences. Its entropy is harmonic, at 1 bar, with softer modes raised to 50 cm⁻¹.", "species": [{"species": "NHNH", "in_rev-vdW-DF2": {"spin": "singlet", "entropy_at_298_K_J_per_mol_K": 218, "wavenumbers_cm⁻¹_(imaginary_as_negative)": "1299 1317 1529 1597 3085 3114"}}]}, "notes_on_the_results": {"doubts": ["The total lacks NHNH → H2 + N2, which has no rate but may be faster."]}, "run_times": ["search over shapes, conformers and spins, with the learned potential OrbMol-v2, 4 runs (2 to 4 atoms): 8 to 17 s each on 4 vCPUs (AMD EPYC, Intel Xeon).", "rev-vdW-DF2 relaxations and vibrations in plane waves, in the DFT code (4 atoms): 128 s on 8 vCPUs (AMD EPYC).", "single points in four functionals in plane waves, in the DFT code, 6 runs (1 to 4 atoms): 35 to 82 s each on 8 vCPUs (AMD EPYC).", "PBE0-D3(BJ) relaxations and vibrations, in the DFT code, 5 runs (1 to 4 atoms): 3 to 48 s each on 4 vCPUs (AMD EPYC).", "single points in four functionals, with PBE0's charges and bond orders, in the DFT code, 5 runs (1 to 4 atoms): 4 to 20 s each on 4 vCPUs (AMD EPYC).", "survey of the ways to fall apart, with the learned potential OrbMol-v2 (4 atoms): 25 s on 4 vCPUs (AMD EPYC).", "CCSD(T) in a triple-zeta basis, and MP2 in a quadruple-zeta one, in the DFT code, 5 runs (1 to 4 atoms): 2 to 12 s each on 4 vCPUs (AMD EPYC).", "search for a saddle point, with the learned potential OrbMol-v2 (4 atoms): 35 s on 4 vCPUs (AMD EPYC).", "PBE0-D3(BJ) saddle search and vibrations, in the DFT code (4 atoms): 12 s on 4 vCPUs (AMD EPYC).", "ωB97M-V saddle search, relaxations and vibrations, in the DFT code (4 atoms): 31 s on 4 vCPUs (AMD EPYC)."]}